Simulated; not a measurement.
{"formula": "BaAl2S4", "space_group": "Cccm", "property": "electronic permittivity and Born charges", "method": {"name": "HSE06 perturbation theory, with the ions held, on the structure from r²SCAN+rVV10", "program": "dft", "known_error": "In our tests of HSE06 on 19 crystals without moments, the electronic permittivity was typically 2% from the measured one, and at worst 35% too low."}, "notes": ["The indices and the reflectance, at normal incidence, hold well below the gap and above the vibrations, and the polarisability is by Clausius and Mossotti's relation. A single permittivity is a mean over directions, and the single index and the reflectance follow from the mean electronic permittivity. The principal indices are listed lowest first, and the birefringence is their spread.", "Tensors have x along a and y in the plane of a and b, and a Born tensor is that of the atom at its site's listed position, with a row for each direction of the field. An element's sites are numbered in the structure's order.", "The structure's stability wasn't tested in HSE06.", "The remaining notes are on the crystal's structure and ground state.", "The gap in r²SCAN+rVV10 is typically 20 to 30% too narrow, by our tests."], "structure": {"cell": {"a": 5.913, "b": 10.923, "c": 10.963}, "sites": [["Ba", "4a", 0, 0, 0.25], ["Al", "8l", 0.0007, 0.2582, 0], ["S", "8k", 0.25, 0.25, 0.1562], ["S", "8l", 0.238, 0.9061, 0]], "relaxed_in": "r²SCAN+rVV10", "starting_structure": "a calculated one from the Alexandria database"}, "values": {"electronic_permittivity": 4.06, "refractive_index": 2.02, "principal_refractive_indices": [1.991, 1.992, 2.064], "birefringence": 0.073, "reflectance_below_the_gap": 0.113, "electronic_polarisability_Å3_per_formula_unit": 21.4, "electronic_permittivity_tensor": [[4.26, 0, 0], [0, 3.97, 0], [0, 0, 3.97]], "born_charges_e": [{"site": "Ba", "mean": 2.66, "tensor": [[1.97, 0, 0], [0, 2.98, 0], [0, 0, 3.02]]}, {"site": "Al", "mean": 2.34, "tensor": [[3.22, -0.25, 0], [-0.02, 1.9, 0], [0, 0, 1.88]]}, {"site": "S1", "mean": -1.83, "tensor": [[-2.11, -0.28, 0], [-0.31, -1.43, 0], [0, 0, -1.95]]}, {"site": "S2", "mean": -1.84, "tensor": [[-2.1, 0.25, 0], [0.21, -1.97, 0], [0, 0, -1.44]]}]}, "ground_state": {"method": "r²SCAN+rVV10", "program": "dft", "energy_above_hull_meV_per_atom": 0, "magnetic_order": "none"}, "run_times": {"this_property": ["HSE06 single point (14 atoms, 12 k-points): 9 s on 16 vCPUs (AMD EPYC).", "HSE06 DFPT permittivity and Born charges with their ground state (14 atoms, 12 k-points, further k-points of its own for the field's response): 32 s on 16 vCPUs (AMD EPYC).", "Together these used 11 vCPU-minutes."]}}